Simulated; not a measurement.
{"formula": "C2HCsN8", "space_group": "Pc", "property": "effective masses", "method": {"name": "r²SCAN+rVV10 without spin–orbit coupling or phonons, as the bare bands' conductivity masses, averaged over each edge's carriers at 300 K", "program": "The DFT code and BoltzTraP2 26.3.1"}, "notes": ["A carrier's mass is the harmonic mean over directions.", "The distance to the next band is the least at one k-point, among the states within 0.1 eV of the edge.", "Values are capped at 50 mₑ. A heavier mass is only rough, and the interpolation's noise can make it far too light.", "Coordinates of k are in the reciprocal axes of the conventional cell.", "The remaining notes are on the crystal's structure and ground state.", "The gap in r²SCAN+rVV10 is typically 20 to 30% too narrow, by our tests."], "caution": "Some of these results are doubtful; see the notes after them.", "values": {"electron_mass_mₑ": 6.2, "electron_masses_by_direction_mₑ": {"along a": 2.9, "along b": 6.9, "normal to the ab plane": "over 50"}, "electron_density_of_states_mass_mₑ": 6.7, "effective_density_of_conduction_states_at_300_K_per_cm3": 4.3e+20, "conduction_bottom_at": "zone-boundary point k = (0.5, 0, 0)", "distance_to_the_next_conduction_band_eV": 0.0, "hole_mass_mₑ": 12, "hole_masses_by_direction_mₑ": {"along a": 3.9, "along b": "over 50", "normal to the ab plane": "over 50"}, "hole_density_of_states_mass_mₑ": 13, "effective_density_of_valence_states_at_300_K_per_cm3": 1.1e+21, "valence_top_at": "zone-boundary point k = (0.5, 0, 0)", "distance_to_the_next_valence_band_eV": 0.0}, "structure": {"cell": {"a": 4.585, "b": 8.644, "c": 16.222, "beta": 95.04}, "sites": [["Cs", "2a", 0, 0.019, 0], ["Cs", "2a", 0.213, 0.4645, 0.6121], ["C", "2a", 0.5132, 0.2861, 0.8329], ["C", "2a", 0.607, 0.2628, 0.3522], ["C", "2a", 0.6242, 0.2414, 0.2648], ["C", "2a", 0.7081, 0.2095, 0.7808], ["N", "2a", 0.0283, 0.061, 0.7407], ["N", "2a", 0.1999, 0.4306, 0.8743], ["N", "2a", 0.2941, 0.346, 0.9386], ["N", "2a", 0.3287, 0.3988, 0.8069], ["N", "2a", 0.4176, 0.1893, 0.3964], ["N", "2a", 0.4523, 0.1462, 0.2169], ["N", "2a", 0.4949, 0.2526, 0.9137], ["N", "2a", 0.4719, 0.2454, 0.4729], ["N", "2a", 0.5297, 0.1568, 0.1397], ["N", "2a", 0.685, 0.3481, 0.4747], ["N", "2a", 0.7429, 0.2563, 0.1411], ["N", "2a", 0.7277, 0.2436, 0.7008], ["N", "2a", 0.7742, 0.3614, 0.3991], ["N", "2a", 0.8076, 0.3119, 0.2181], ["N", "2a", 0.8922, 0.0966, 0.8072], ["N", "2a", 0.9314, 0.1478, 0.6772], ["H", "2a", 0.0329, 0.4832, 0.3789], ["H", "2a", 0.2811, 0.067, 0.2314]], "relaxed_in": "r²SCAN+rVV10", "starting_structure": "a calculated one from the Materials Cloud three-dimensional crystals database, as copied in the data set Massive Atomic Diversity"}, "ground_state": {"method": "r²SCAN+rVV10", "program": "dft", "energy_above_hull_meV_per_atom": 217, "magnetic_order": "none"}, "notes_on_the_results": {"notes": ["Electrons, whose edge lies at the zone-boundary point k = (0.5, 0, 0): 2.94 mₑ along a, 6.89 along b and 910 normal to the ab plane, with a harmonic mean of 6.17. Their density-of-states mass, with all bands and valleys, is 6.65 mₑ. At the edge's own wavevector, the next band lies 0.01 eV higher. Among the states within 0.1 eV of the edge, that vertical distance falls to zero.", "Holes, whose edge lies at the zone-boundary point k = (0.5, 0, 0): 3.93 mₑ along a, 490 along b and 1000 normal to the ab plane, with a harmonic mean of 11.6. Their density-of-states mass, with all bands and valleys, is 12.6 mₑ. At the edge's own wavevector, the next band lies 0.01 eV lower. Among the states within 0.1 eV of the edge, that vertical distance falls to zero."], "on_the_method": {"known_error": "We have no test on bands as narrow as its electrons' and holes', whose masses depend strongly on the functional, and whose real carriers often hop as small polarons."}}, "run_times": {"this_property": ["r²SCAN+rVV10 single point with band energies, 6 runs (48 atoms, 16 k-points): from 11 s (bands at 1 k-point) to 2.1 min (bands at 320 k-points) on 16 vCPUs (AMD EPYC), summing to 6.2 min.", "BoltzTraP2, band interpolation and Boltzmann transport (48 atoms, 8 bands, 132 irreducible k-points): 4 s on 4 vCPUs (AMD EPYC).", "Together these used 99 vCPU-minutes."]}}